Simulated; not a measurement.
{"formula": "Li4ReO5", "space_group": "P-1", "property": "Bader charges", "method": {"name": "r²SCAN, with Bader's analysis of the density", "program": "our DFT code", "known_error": "In our tests on over 100 crystals, our DFT code's and VASP's mean charges of an element differed by 0.01 e in the median, and by about 0.3 e at most, in perchlorates, where our DFT code's match a calculation with all the electrons."}, "notes": ["Sites are numbered by element in the order of the structure's list, and are given only where an element's atoms differ by 0.05 e or more.", "A Bader charge is not an oxidation state: in a salt it's usually smaller, and in an alloy it also counts how the atoms share the space.", "Our own script averages the atoms' charges, and gives any maximum of the density on a bond between two like atoms of a non-metal or metalloid to those atoms.", "The values leave out spin–orbit coupling.", "The remaining notes are on the crystal's structure and ground state.", "The magnetic orders were compared without spin–orbit coupling, which is strong on Re, and can change which is lowest.", "r²SCAN can choose the wrong magnetic order, or give one to a crystal that really has none."], "caution": "The crystal's structure or ground state is in some doubt; see the notes after the results.", "structure": {"cell": {"a": 4.993, "b": 5.075, "c": 7.726, "alpha": 108.19, "beta": 101.16, "gamma": 101.53}, "sites": [["Li", "1a", 0, 0, 0], ["Li", "1f", 0.5, 0, 0.5], ["Li", "2i", 0.0811, 0.1916, 0.6891], ["Li", "2i", 0.2028, 0.4039, 0.4048], ["Li", "2i", 0.2938, 0.5849, 0.0996], ["Re", "2i", 0.3928, 0.789, 0.7869], ["O", "2i", 0.0803, 0.6205, 0.8496], ["O", "2i", 0.1658, 0.805, 0.5651], ["O", "2i", 0.2803, 0.0049, 0.2425], ["O", "2i", 0.362, 0.1829, 0.9575], ["O", "2i", 0.4446, 0.4292, 0.6599]], "relaxed_in": "r²SCAN", "starting_structure": "a calculated one from the Open Quantum Materials Database"}, "values": {"mean_charges_e": {"Li": 0.9, "Re": 2.78, "O": -1.28}, "charges_of_unlike_sites_e": {"O1": -1.25, "O2": -1.3, "O3": -1.25, "O4": -1.32, "O5": -1.27}, "mean_basin_volumes_Å3": {"Li": 2.9, "Re": 9.3, "O": 13.4}}, "ground_state": {"method": "r²SCAN", "program": "our DFT code", "energy_above_hull_meV_per_atom": 15, "magnetic_order": "ferromagnetic", "kind_of_order_is_decided_in_this_method": false}, "notes_on_the_results": {"notes": ["The remaining notes are on the crystal's structure and ground state.", "The magnetic order is undecided, since the lowest states are too close to rank with confidence.", "The gap depends on the order: in r²SCAN and on the same k-points, another state, with opposed spins and no net moment, has a gap that is 0.16 eV wider.", "Without a U, the gap in r²SCAN of a compound with moments on an open d shell can be several times too narrow."]}, "run_times": {"this_property": ["Our DFT code, r²SCAN single point with Bader charges (20 atoms, 270 k-points, spin-polarised): 67 s on 16 vCPUs (Intel Xeon)."]}}